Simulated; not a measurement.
{"formula": "La3AgSnS7", "space_group": "P6_3", "property": "spin–orbit splittings at the band edges", "method": {"name": "r²SCAN with spin–orbit coupling", "program": "dft", "known_error": "In our tests on 11 semiconductors with no atom heavier than tellurium, r²SCAN's split-off energies were typically 5% under the measured ones (in Carrier and Wei, arXiv:cond-mat/0403409), while its gaps are usually too narrow, and its spin splittings have had only one test against measurement (Sakano et al., arXiv:1205.3005)."}, "notes": ["The bands, and so the gap, were made self-consistent with spin–orbit coupling, with no atom moved.", "Coordinates of k are in the reciprocal axes of the conventional cell.", "The remaining notes are on the crystal's structure and ground state.", "r²SCAN puts Cu's and Ag's filled d levels too high, so such a compound's gap is typically 0.6 to 1.1 eV too narrow, and can close."], "structure": {"cell": {"a": 10.486, "c": 6.049}, "sites": [["Ag", "2a", 0, 0, 0], ["La", "6c", 0.1311, 0.359, 0.0654], ["Sn", "2b", "1/3", "2/3", 0.6435], ["S", "2b", "1/3", "2/3", 0.2541], ["S", "6c", 0.0953, 0.5788, 0.8108], ["S", "6c", 0.1003, 0.2664, 0.5392]], "relaxed_in": "r²SCAN", "starting_structure": "a calculated one from the Materials Project"}, "values": {"r²SCAN_gap_without_the_coupling_eV": 2.4, "r²SCAN_gap_with_the_coupling_eV": 2.38, "valence_top_at": "near k = (0, 0, 0.17)", "conduction_bottom_at": "near k = (0, 0, 0.33)", "valence_spin_splitting_meV": 29, "conduction_spin_splitting_meV": 8}, "ground_state": {"method": "r²SCAN", "program": "dft", "energy_above_hull_meV_per_atom": 0, "magnetic_order": "none"}, "notes_on_the_results": {"notes": ["Without the coupling, neither edge is a threefold level that lies clear of the other bands, so no split-off energy is given.", "Spins at the valence edge: the band's two branches lie 29 meV apart. The edge lies 0.173 Å⁻¹ from Γ, where time reversal makes them meet, and 55 meV higher than the band there. That is more than the splitting, so the edge has been moved by something else, and no linear coefficient describes it.", "Spins at the conduction edge: the band's two branches lie 7.9 meV apart. The edge lies 0.173 Å⁻¹ from A, where time reversal makes them meet, and 185 meV lower than the band there. That is more than the splitting, so the edge has been moved by something else, and no linear coefficient describes it."]}, "run_times": {"this_property": ["r²SCAN+SOC single point with band energies (24 atoms, 36 k-points, with a search for the band edges over many further k-points): 1.7 min on 16 vCPUs (AMD EPYC)."]}}